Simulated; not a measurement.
{"formula": "V3AlC2", "space_group": "P6_3/mmc", "property": "phonon spectrum", "method": {"name": "harmonic phonons by finite displacements in r²SCAN", "program": "The DFT code for the forces and phonopy 4.13 for the interpolation, with our own scripts for the force constants and sums", "known_error": "In our tests on crystals that r²SCAN makes metals without moments, the entropy at 298 K was typically 2% from the measured one and at worst 13% too low (13 crystals), the highest optical frequency at Γ, without any longitudinal shift, typically 4% and at worst 14% (14), and the zone's boundary wasn't tested."}, "notes": ["The force constants are from frozen waves at 8 distinct wavevectors, on a superlattice that is at least 11 Å across.", "The electrons are smeared by 0.15 eV, which weakens any anomaly that comes from the Fermi surface.", "The sums over the modes are given whether or not the crystal survives to each temperature, and leave out anharmonicity, thermal expansion and the electrons' part.", "The k-points can move a metal's low modes far: in our tests a denser mesh raised one by half in one metal, and made a large imaginary one real in another.", "An instability that the Fermi surface causes between the calculated wavevectors could be missed, as could a weak one to a uniform strain.", "The Debye temperature is that of a Debye spectrum with the same mean frequency, and can lie far from the usual one, which rests on the sound waves.", "The dispersion's lines are in the reciprocal axes of the conventional cell, and run from Γ up to the wave that doubles the primitive cell. A point with * is interpolated, which is least sure for the lowest branches, and can make a real mode imaginary."], "structure": {"cell": {"a": 2.905, "c": 17.859}, "sites": [["V", "2a", 0, 0, 0], ["V", "4f", "1/3", "2/3", 0.129], ["Al", "2b", 0, 0, 0.25], ["C", "4f", "1/3", "2/3", 0.5692]], "relaxed_in": "r²SCAN", "starting_structure": "a calculated one from the Open Quantum Materials Database"}, "values": {"has_imaginary_modes": false, "highest_frequency_cm-1": 742, "optical_frequencies_at_gamma_cm-1": [85, 85, 128, 129, 129, 181, 181, 187, 187, 204, 211, 211, 256, 256, 258, 258, 285, 314, 365, 380, 394, 611, 611, 644, 644, 646, 646, 657, 657, 658, 658, 704, 705], "frequencies_at_zone_boundary_cm-1": {"A": [52, 52, 52, 52, 79, 79, 154, 154, 154, 154, 204, 204, 204, 204, 244, 244, 257, 257, 257, 257, 344, 344, 390, 390, 611, 611, 645, 645, 645, 645, 658, 658, 658, 658, 704, 704], "M": [196, 197, 245, 251, 257, 260, 265, 266, 267, 268, 276, 281, 284, 284, 314, 323, 326, 331, 346, 353, 355, 357, 389, 390, 604, 605, 631, 632, 643, 644, 660, 661, 700, 701, 740, 742], "L": [196, 196, 251, 251, 255, 255, 262, 262, 273, 273, 279, 279, 283, 283, 315, 315, 334, 334, 345, 345, 357, 357, 390, 390, 605, 605, 632, 632, 644, 644, 661, 661, 700, 700, 741, 741]}, "dispersion_cm-1": {"(ζ, 0, 0)": {"ζ = 0": [0, 0, 0, 85, 85, 128, 129, 129, 181, 181, 187, 187, 204, 211, 211, 256, 256, 258, 258, 285, 314, 365, 380, 394, 611, 611, 644, 644, 646, 646, 657, 657, 658, 658, 704, 705], "ζ = 1/4": [161, 163, 174, 174, 192, 213, 214, 223, 229, 240, 243, 253, 268, 279, 279, 280, 281, 305, 308, 334, 339, 359, 368, 369, 614, 614, 639, 640, 651, 651, 667, 668, 695, 695, 707, 707], "ζ = 1/2": [196, 197, 245, 251, 257, 260, 265, 266, 267, 268, 276, 281, 284, 284, 314, 323, 326, 331, 346, 353, 355, 357, 389, 390, 604, 605, 631, 632, 643, 644, 660, 661, 700, 701, 740, 742]}, "(ζ, ζ, 0)": {"ζ = 0": [0, 0, 0, 85, 85, 128, 129, 129, 181, 181, 187, 187, 204, 211, 211, 256, 256, 258, 258, 285, 314, 365, 380, 394, 611, 611, 644, 644, 646, 646, 657, 657, 658, 658, 704, 705], "ζ = 1/3*": [226, 226, 245, 246, 283, 289, 289, 290, 290, 299, 302, 307, 307, 312, 312, 331, 332, 332, 339, 349, 360, 360, 362, 362, 622, 622, 624, 624, 670, 670, 700, 700, 700, 700, 734, 734], "ζ = 1/2": [196, 197, 245, 251, 257, 260, 265, 266, 267, 268, 276, 281, 284, 284, 314, 323, 326, 331, 346, 353, 355, 357, 389, 390, 604, 605, 631, 632, 643, 644, 660, 661, 700, 701, 740, 742]}, "(0, 0, ζ)": {"ζ = 0": [0, 0, 0, 85, 85, 128, 129, 129, 181, 181, 187, 187, 204, 211, 211, 256, 256, 258, 258, 285, 314, 365, 380, 394, 611, 611, 644, 644, 646, 646, 657, 657, 658, 658, 704, 705], "ζ = 1/4*": [27, 27, 40, 74, 74, 112, 138, 138, 170, 170, 196, 196, 209, 209, 218, 256, 256, 257, 257, 270, 326, 358, 384, 393, 611, 611, 645, 645, 646, 646, 658, 658, 658, 658, 704, 705], "ζ = 1/2": [52, 52, 52, 52, 79, 79, 154, 154, 154, 154, 204, 204, 204, 204, 244, 244, 257, 257, 257, 257, 344, 344, 390, 390, 611, 611, 645, 645, 645, 645, 658, 658, 658, 658, 704, 704]}}, "density_of_states": {"bin_width_cm-1": 40, "percent_of_modes": [0, 0, 1, 2, 5, 9, 16, 15, 13, 6, 0, 0, 0, 0, 0, 10, 12, 8, 3]}, "mean_frequency_cm-1": 407, "mean_frequency_by_element_cm-1": {"V": 296, "Al": 268, "C": 642}, "debye_temperature_of_the_mean_frequency_K": 780, "widest_gap_cm-1": 210, "branch_groups": [{"branches": 24, "range_cm-1": [0, 394], "kinetic_energy_percent": {"V": 72, "Al": 25}}, {"branches": 12, "range_cm-1": [604, 742], "kinetic_energy_percent": {"C": 94}}], "zero_point_energy_meV_per_atom": 75.6, "vibrational_free_energy_meV_per_atom": {"50 K": 76, "100 K": 75, "200 K": 70, "298 K": 57, "600 K": -14, "1000 K": -163}, "vibrational_entropy_J_per_K_mol_atoms": {"50 K": 0.2, "100 K": 2.1, "200 K": 8.7, "298 K": 15.0, "600 K": 29.5, "1000 K": 41.6}, "isochoric_heat_capacity_J_per_K_mol_atoms": {"50 K": 0.8, "100 K": 5.5, "200 K": 13.6, "298 K": 18.0, "600 K": 22.8, "1000 K": 24.1}, "isochoric_specific_heat_at_298_K_J_per_g_K": 0.531, "mean_on_site_force_constant_N_per_m": {"V": 290, "Al": 121, "C": 299}, "rms_displacement_along_one_axis_at_298_K_Å": {"V": 0.05, "Al": 0.072, "C": 0.057}, "rms_displacement_along_one_axis_at_0_K_Å": {"V": 0.035, "Al": 0.05, "C": 0.049}, "rms_displacement_by_axis_at_298_K_Å": {"V": {"c": 0.051, "perpendicular to c": 0.05}, "Al": {"c": 0.061, "perpendicular to c": 0.077}, "C": {"c": 0.06, "perpendicular to c": 0.055}}}, "ground_state": {"method": "r²SCAN", "program": "dft", "energy_above_hull_meV_per_atom": 4, "magnetic_order": "none"}, "notes_on_the_results": {"notes": ["The zone's boundary is listed only where a wave doubles the cell. The softest mode there has 77% of its kinetic energy on V, 12% on C and 11% on Al, and moves the atoms mostly perpendicular to c."]}, "run_times": {"this_property": ["r²SCAN single point (12 atoms, 1,600 k-points): 43 s on 4 vCPUs (Intel Xeon).", "r²SCAN single point, 47 runs: from 68 s (12 atoms, 1,600 k-points) to 15 min (48 atoms, 400 k-points) on 16 vCPUs, summing to 4.9 h.", "phonopy, phonon spectrum and thermal properties from given force constants (12 atoms): 2 s on 4 vCPUs (AMD EPYC).", "phonopy, phonon density of states from given force constants (12 atoms): 2 s on 4 vCPUs (AMD EPYC).", "phonopy, phonon dispersion from given force constants (12 atoms): 2 s on 4 vCPUs (AMD EPYC).", "Together these used 78 vCPU-hours."]}}